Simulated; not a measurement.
{"formula": "MgHTe", "space_group": "C2/m", "property": "spin–orbit splittings at the band edges", "method": {"name": "r²SCAN with spin–orbit coupling", "program": "dft", "known_error": "In our tests on 11 semiconductors with no atom heavier than tellurium, r²SCAN's split-off energies were typically 5% under the measured ones (in Carrier and Wei, arXiv:cond-mat/0403409), while its gaps are usually too narrow, and its spin splittings have had only one test against measurement (Sakano et al., arXiv:1205.3005)."}, "notes": ["The bands, and so the gap, were made self-consistent with spin–orbit coupling, with no atom moved.", "The crystal has an inversion, which with time reversal keeps every level twofold, so no band's spins are split.", "Coordinates of k are in the reciprocal axes of the conventional cell.", "The remaining notes are on the crystal's structure and ground state.", "The gap in r²SCAN+rVV10 is typically 20 to 30% too narrow, by our tests.", "With spin–orbit coupling a gap in r²SCAN+rVV10 is usually too narrow, so it needn't be nearer the real one than the gap without."], "structure": {"cell": {"a": 8.068, "b": 4.648, "c": 8.211, "beta": 89.17}, "sites": [["Mg", "4i", 0.1654, 0, 0.1297], ["H", "4i", 0.4553, 0, 0.5119], ["Te", "4i", 0.169, 0, 0.7782]], "relaxed_in": "r²SCAN+rVV10", "starting_structure": "a calculated one from the Alexandria database"}, "values": {"r²SCAN_gap_without_the_coupling_eV": 3.25, "r²SCAN_gap_with_the_coupling_eV": 3.08, "valence_top_at": "near k = (0.21, 0, 0)", "conduction_bottom_at": "zone-boundary point k = (1, 0, 0.5)", "valence_spin_splitting_meV": 0, "valence_spin_splitting_coefficient_α_eV_Å": 0, "conduction_spin_splitting_meV": 0, "conduction_spin_splitting_coefficient_α_eV_Å": 0}, "ground_state": {"method": "r²SCAN+rVV10", "program": "dft", "energy_above_hull_meV_per_atom": 61, "magnetic_order": "none"}, "notes_on_the_results": {"notes": ["Without the coupling, neither edge is a threefold level that lies clear of the other bands, so no split-off energy is given."]}, "run_times": {"this_property": ["r²SCAN single point, 2 runs (6 atoms): 6 s (60 k-points) and 11 s (256 k-points) on 4 vCPUs (Intel Xeon).", "r²SCAN single point with band energies, 3 runs (6 atoms, 60 k-points): from 7 s (bands at 17 k-points) to 13 s (bands at 141 k-points) on 4 vCPUs (Intel Xeon), summing to 28 s.", "r²SCAN+SOC single point with band energies (6 atoms, 60 k-points, with a search for the band edges over many further k-points): 11 s on 16 vCPUs (Intel Xeon).", "Together these used 5.9 vCPU-minutes."]}}